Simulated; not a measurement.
{"material": "amorphous Sr₀.₇Si₀.₃O₁.₃ on GaN", "family": "amorphous insulators on GaN and silicon carbide", "design": {"channel": "GaN", "host": "Sr", "guest": "Si", "share": 0.3, "nitrogen": 0}, "what": "one cell of amorphous Sr₀.₇Si₀.₃O₁.₃", "formula": "Sr32O60Si14", "method": "Quenched from the melt with the learned potential PET-MAD, which also gave the vibrations, and relaxed with its cell in r²SCAN (our DFT code). The gap with vibrations is from one snapshot, so its difference from the gap at rest is noisy. A gap is at Γ. It passes over one filled level for every 20 anions, and up to as many empty ones that are spread over fewer than ten atoms. Our DFT code is version 0.2.0, and VASP is version 6.6.1, in our patched build r10. PET-MAD gives forces in two ways, as the gradient of its energy and by a quicker direct prediction, which needn't agree with it. This cell was quenched with the gradient, and the glasses in the method's own check against measurements with the direct forces. The optical permittivity is from r²SCAN in VASP.", "check_against_measurements": {"summary": "Barriers for holes were compared with 18 photoemission values from three groups, mostly of simple oxides on GaN. A change of insulator within one group's values was 0.63 eV off, against 1.03 eV for predicting no change, but among the metal oxides alone it was hardly better than predicting no change. Barriers for electrons failed the same check (1.6 eV off, no better than no change), and oxynitrides, the interface's own dipole and the other properties are unchecked.", "properties": {"barrier for holes": {"bar": "missed, with an error in a change of 0.63 eV, where 0.5 was allowed and predicting no change gives 1.03", "least_change_taken_as_resolved": "0.65 eV"}}, "failed": {"barrier for electrons": "an error in a change of 1.63 eV, against a bar of 0.50 and 1.60 for predicting no change"}}, "known_limit": "Against 12 measured cases on GaN and SiC, ten of this method's conduction edges were within about 0.8 eV, as often high as low. MgO's was about 3 eV too low, and that of an oxide of Al and Ti 1.5 eV too high. So a change in the barrier for electrons between insulators was no better than predicting none.", "caveats": ["By our own rule, a cell is partly crystallised if its cations' strongest Bragg peak is over half a perfect crystal's. Glassy ones have 0.15 to 0.4 of it, and some lie between.", "The hybrid's gaps of these glasses can miss those of real films by about 2 eV either way. Silica's is 9.9 eV against a measured 8.9 (Afanas'ev and Stesmans, 2000), and MgO's barriers on GaN are 2.3 eV for holes and 0.1 for electrons, against a measured 1.2 and 2.8 (Supardan and colleagues, 2019)."], "quench_ps": 13.8, "partly_crystallised": false, "density_g_cm3": 3.893, "optical_permittivity_zz": 2.81, "gap_ev": {"r2scan": 3.378, "hse06": 4.368, "dielectric_dependent_pbe0": 6.028, "dielectric_dependent_pbe0_with_vibrations": 5.915}, "cations": {"Si": {"anions_around": 4.0, "median_bond_angstrom": 1.636}, "Sr": {"anions_around": 6.062, "median_bond_angstrom": 2.558}}, "largest_force_left_ev_angstrom": 0.053, "structure_from_learned_potential": {"lattice_angstrom": [[12.225, 0.0, 0.0], [0.0, 12.225, 0.0], [0.0, 0.0, 12.225]], "sites_fractional": [["Sr", 0.8083, 0.2128, 0.4907], ["Sr", 0.6116, 0.8973, 0.3945], ["Si", 0.725, 0.8979, 0.1732], ["Sr", 0.8603, 0.3681, 0.0627], ["O", 0.5517, 0.6905, 0.3508], ["Sr", 0.1434, 0.0044, 0.0223], ["Sr", 0.8927, 0.0933, 0.1225], ["Sr", 0.1877, 0.7675, 0.2508], ["O", 0.4993, 0.127, 0.1245], ["O", 0.2237, 0.8478, 0.0856], ["O", 0.1334, 0.6541, 0.8427], ["Sr", 0.0299, 0.4957, 0.8778], ["O", 0.6465, 0.355, 0.0452], ["Sr", 0.6267, 0.1689, 0.9778], ["O", 0.1193, 0.9149, 0.3744], ["O", 0.2178, 0.5812, 0.1433], ["O", 0.874, 0.4021, 0.6296], ["O", 0.1681, 0.1264, 0.4054], ["O", 0.8585, 0.7262, 0.684], ["Sr", 0.7334, 0.9707, 0.661], ["Sr", 0.9103, 0.8572, 0.3605], ["Si", 0.1013, 0.5282, 0.1851], ["O", 0.8464, 0.4869, 0.9134], ["O", 0.5951, 0.8873, 0.1916], ["O", 0.0824, 0.9911, 0.7564], ["Sr", 0.5226, 0.2044, 0.3102], ["Sr", 0.878, 0.6388, 0.1047], ["Sr", 0.1574, 0.2318, 0.2024], ["O", 0.288, 0.1031, 0.1052], ["Si", 0.7629, 0.4712, 0.5966], ["Si", 0.3632, 0.5375, 0.4895], ["O", 0.0633, 0.2057, 0.0207], ["O", 0.7853, 0.5854, 0.5287], ["O", 0.7822, 0.7804, 0.1999], ["O", 0.3415, 0.631, 0.3913], ["O", 0.6914, 0.49, 0.7044], ["Si", 0.4287, 0.7349, 0.3701], ["O", 0.403, 0.6099, 0.8532], ["O", 0.5929, 0.6033, 0.9574], ["Sr", 0.2572, 0.5384, 0.7211], ["Si", 0.2156, 0.0039, 0.7388], ["O", 0.4727, 0.21, 0.564], ["O", 0.5793, 0.279, 0.8117], ["O", 0.3239, 0.3445, 0.7335], ["Si", 0.6367, 0.4218, 0.1587], ["Si", 0.8445, 0.7113, 0.5542], ["O", 0.0479, 0.3104, 0.5457], ["Sr", 0.639, 0.5161, 0.376], ["O", 0.8085, 0.9477, 0.8358], ["O", 0.6534, 0.3408, 0.2645], ["Si", 0.077, 0.0415, 0.3552], ["O", 0.8615, 0.7653, 0.9467], ["O", 0.064, 0.4914, 0.6689], ["O", 0.3824, 0.794, 0.2624], ["O", 0.6549, 0.0942, 0.4922], ["Sr", 0.262, 0.6926, 0.9825], ["Sr", 0.7723, 0.3288, 0.8052], ["O", 0.3628, 0.2764, 0.2036], ["Sr", 0.9367, 0.1147, 0.8473], ["O", 0.9535, 0.9584, 0.9905], ["O", 0.2439, 0.4845, 0.5109], ["Sr", 0.036, 0.1138, 0.5949], ["Sr", 0.202, 0.2452, 0.883], ["Sr", 0.5806, 0.6847, 0.1445], ["O", 0.9575, 0.705, 0.4861], ["Sr", 0.2896, 0.9682, 0.4856], ["Si", 0.8419, 0.8961, 0.9522], ["O", 0.4626, 0.0463, 0.4263], ["Sr", 0.7434, 0.6427, 0.8288], ["O", 0.2676, 0.053, 0.8518], ["O", 0.0554, 0.0625, 0.2258], ["O", 0.7772, 0.9867, 0.2566], ["Sr", 0.3445, 0.4667, 0.2485], ["O", 0.4121, 0.5899, 0.5998], ["Si", 0.3849, 0.1925, 0.0996], ["Si", 0.505, 0.6864, 0.9004], ["O", 0.4452, 0.4457, 0.4378], ["Si", 0.5273, 0.0912, 0.5352], ["O", 0.0176, 0.3021, 0.7669], ["Sr", 0.4093, 0.9251, 0.1139], ["O", 0.813, 0.2021, 0.97], ["O", 0.2353, 0.1017, 0.6457], ["O", 0.4553, 0.7645, 0.9973], ["Sr", 0.4945, 0.4243, 0.9311], ["O", 0.428, 0.8164, 0.4739], ["O", 0.5674, 0.7523, 0.8036], ["Sr", 0.0576, 0.5281, 0.4502], ["O", 0.6979, 0.3886, 0.5164], ["O", 0.0246, 0.4909, 0.0827], ["O", 0.7491, 0.9372, 0.045], ["O", 0.5212, 0.489, 0.1701], ["Sr", 0.2609, 0.28, 0.5458], ["O", 0.8485, 0.1347, 0.6621], ["O", 0.1316, 0.4279, 0.2691], ["Si", 0.0077, 0.374, 0.6547], ["O", 0.5233, 0.0089, 0.6412], ["O", 0.3869, 0.2567, 0.9821], ["Sr", 0.0181, 0.7942, 0.7817], ["O", 0.9606, 0.0545, 0.4228], ["O", 0.769, 0.8125, 0.5047], ["O", 0.7343, 0.5151, 0.1716], ["Sr", 0.4256, 0.1627, 0.7616], ["O", 0.035, 0.6244, 0.2532], ["Sr", 0.435, 0.7878, 0.6682], ["Sr", 0.5201, 0.3916, 0.6399], ["O", 0.267, 0.8929, 0.6877]]}, "structure_after_r2scan": {"lattice_angstrom": [[12.599, 0.605, -0.108], [0.605, 11.547, 0.068], [-0.108, 0.068, 12.219]], "sites_fractional": [["Sr", 0.7711, 0.1864, 0.4483], ["Sr", 0.6344, 0.8501, 0.4074], ["Si", 0.7179, 0.9113, 0.1904], ["Sr", 0.8759, 0.3541, 0.036], ["O", 0.5278, 0.6726, 0.3415], ["Sr", 0.1337, 0.9981, 0.0085], ["Sr", 0.9004, 0.0848, 0.1212], ["Sr", 0.1868, 0.7921, 0.2518], ["O", 0.4798, 0.1226, 0.0497], ["O", 0.239, 0.8478, 0.0793], ["O", 0.1557, 0.6836, 0.8141], ["Sr", 0.9911, 0.6056, 0.8649], ["O", 0.6677, 0.2908, 0.0862], ["Sr", 0.658, 0.1244, 0.959], ["O", 0.1164, 0.9119, 0.4172], ["O", 0.2136, 0.5959, 0.1504], ["O", 0.9049, 0.4544, 0.6551], ["O", 0.1568, 0.1307, 0.3805], ["O", 0.88, 0.7223, 0.7084], ["Sr", 0.7099, 0.9852, 0.6625], ["Sr", 0.9186, 0.8617, 0.3683], ["Si", 0.1029, 0.5443, 0.1865], ["O", 0.8497, 0.4756, 0.8903], ["O", 0.5903, 0.931, 0.2082], ["O", 0.0791, 0.9863, 0.7088], ["Sr", 0.5377, 0.1469, 0.2641], ["Sr", 0.867, 0.6261, 0.1362], ["Sr", 0.1593, 0.2301, 0.2038], ["O", 0.2747, 0.108, 0.0792], ["Si", 0.794, 0.4853, 0.5815], ["Si", 0.3311, 0.5615, 0.4988], ["O", 0.0404, 0.2078, 0.0509], ["O", 0.7994, 0.6171, 0.5309], ["O", 0.758, 0.7784, 0.2326], ["O", 0.3253, 0.6712, 0.4073], ["O", 0.6943, 0.4886, 0.6639], ["Si", 0.4236, 0.7537, 0.3814], ["O", 0.4171, 0.5794, 0.8677], ["O", 0.6074, 0.572, 0.9658], ["Sr", 0.2636, 0.5167, 0.7415], ["Si", 0.2036, 0.0169, 0.7153], ["O", 0.5737, 0.2658, 0.5324], ["O", 0.5804, 0.273, 0.8313], ["O", 0.3481, 0.331, 0.6945], ["Si", 0.6601, 0.3778, 0.1888], ["Si", 0.8636, 0.7259, 0.578], ["O", 0.0726, 0.3484, 0.5669], ["Sr", 0.5907, 0.4501, 0.4203], ["O", 0.7703, 0.943, 0.852], ["O", 0.6634, 0.2976, 0.3001], ["Si", 0.0755, 0.0338, 0.3514], ["O", 0.8385, 0.7406, 0.9671], ["O", 0.0915, 0.4418, 0.7705], ["O", 0.3685, 0.8509, 0.2964], ["O", 0.6238, 0.0559, 0.4576], ["Sr", 0.264, 0.6843, 0.9779], ["Sr", 0.784, 0.3132, 0.7782], ["O", 0.3679, 0.2674, 0.1825], ["Sr", 0.926, 0.0657, 0.8142], ["O", 0.943, 0.9328, 0.9832], ["O", 0.2106, 0.5513, 0.5381], ["Sr", 0.022, 0.1435, 0.5715], ["Sr", 0.1455, 0.2679, 0.8971], ["Sr", 0.5986, 0.6514, 0.1569], ["O", 0.9769, 0.7163, 0.5146], ["Sr", 0.305, 0.9886, 0.4748], ["Si", 0.8292, 0.8806, 0.9595], ["O", 0.4222, 0.1444, 0.4451], ["Sr", 0.7339, 0.6354, 0.8232], ["O", 0.2307, 0.0664, 0.8359], ["O", 0.0683, 0.003, 0.2212], ["O", 0.7803, 0.0, 0.2627], ["Sr", 0.3496, 0.4632, 0.2424], ["O", 0.4053, 0.5865, 0.6037], ["Si", 0.3646, 0.1981, 0.0657], ["Si", 0.5078, 0.6597, 0.9176], ["O", 0.3833, 0.447, 0.4359], ["Si", 0.5298, 0.1371, 0.5235], ["O", 0.9954, 0.2558, 0.7477], ["Sr", 0.406, 0.921, 0.108], ["O", 0.8275, 0.187, 0.9396], ["O", 0.221, 0.1149, 0.622], ["O", 0.457, 0.7315, 0.0226], ["Sr", 0.5123, 0.3925, 0.9765], ["O", 0.459, 0.8234, 0.4893], ["O", 0.552, 0.7431, 0.8248], ["Sr", 0.0434, 0.5236, 0.4429], ["O", 0.7837, 0.3973, 0.4834], ["O", 0.0307, 0.5114, 0.0812], ["O", 0.7496, 0.9348, 0.0619], ["O", 0.5416, 0.4559, 0.1908], ["Sr", 0.2701, 0.2896, 0.5251], ["O", 0.8273, 0.1275, 0.6423], ["O", 0.1385, 0.4354, 0.2719], ["Si", 0.0198, 0.3753, 0.6856], ["O", 0.5166, 0.072, 0.6415], ["O", 0.3359, 0.29, 0.9642], ["Sr", 0.1099, 0.7852, 0.6475], ["O", 0.955, 0.077, 0.3931], ["O", 0.7921, 0.8417, 0.5281], ["O", 0.7489, 0.4727, 0.183], ["Sr", 0.4076, 0.1646, 0.7905], ["O", 0.0301, 0.646, 0.2571], ["Sr", 0.4322, 0.7727, 0.6774], ["Sr", 0.5192, 0.3988, 0.68], ["O", 0.2742, 0.8986, 0.6739]]}, "run_times": ["r²SCAN and HSE06 on the channel's crystal in our DFT code (4 atoms): 11 s on 16 vCPUs (Intel Xeon).", "melt and quench of the insulator on the channel with PET-MAD, 10 runs (292 atoms): 533 to 1,577 s each on 16 vCPUs (AMD EPYC, Intel Xeon).", "r²SCAN relaxation of the stack in our DFT code, 10 runs (382 atoms): 424 to 1,508 s each on 16 vCPUs (AMD EPYC, Intel Xeon).", "melt, quench and vibrations of the glass with PET-MAD, on its energy's gradient, 6 runs (106 atoms): 2,519 to 3,505 s each on 4 vCPUs (AMD EPYC).", "r²SCAN relaxation of the glass in our DFT code, 6 runs (106 atoms): 272 to 932 s each on 16 vCPUs (AMD EPYC, Intel Xeon).", "levels of the glass in our DFT code, once with HSE06 and twice with dielectric-dependent PBE0, 6 runs (106 atoms): 210 to 1,200 s each on 16 vCPUs (AMD EPYC, Intel Xeon)."]}